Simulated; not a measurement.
{"material": "amorphous Al₆₄Sr₂₇Si₉ oxide", "nominal_atomic_percent": {"Al": 26.56, "O": 58.51, "Si": 3.73, "Sr": 11.2}, "how_its_cells_were_made": "The learned potential PET-MAD-S 1.6 cooled 6 melts of about 98 atoms (starting temperature 3200 to 4000 K) at 71 to 87 K/ps, with its pressure corrected to DFT's, to 45% of their starting temperature, and then to 300 K in a few ps. VASP, in r²SCAN+rVV10 without spin, then relaxed each glass's atoms and volume at 0 K. Springs kept the hot anions from pairing. So fast a quench leaves more disorder than a real glass has, and the composition may really crystallise or unmix.", "cell": "Number 6 of 6. One cell's values scatter about the glass's.", "atoms_in_the_cell": {"Al": 26, "O": 56, "Si": 3, "Sr": 11}, "structure": {"method": "A learned potential's quench, last relaxed in r²SCAN+rVV10 by our DFT code.", "cubic_cell_side_angstrom": 11.024, "positions_angstrom": {"Al": [[0.46, 3.66, 1.74], [3.16, 1.97, 2.11], [6.58, 6.94, 1.75], [9.8, 10.67, 0.02], [0.38, 8.11, 4.6], [0.8, 8.38, 1.28], [4.42, 10.34, 1.34], [9.0, 8.68, 6.37], [10.6, 2.14, 9.82], [5.68, 2.06, 0.75], [4.53, 3.2, 8.94], [5.29, 6.46, 9.7], [2.46, 6.73, 8.38], [3.27, 8.71, 10.41], [5.32, 0.92, 3.65], [0.35, 10.76, 6.05], [1.67, 0.19, 10.96], [6.04, 2.32, 6.23], [1.61, 2.15, 7.77], [2.06, 5.69, 3.95], [2.94, 8.81, 6.12], [8.39, 6.46, 8.46], [10.93, 5.98, 10.58], [8.97, 7.73, 0.26], [3.31, 4.15, 6.35], [5.91, 10.19, 6.0]], "O": [[7.38, 5.08, 5.29], [7.44, 5.44, 2.01], [7.9, 8.11, 1.59], [0.91, 6.49, 9.25], [3.08, 6.54, 2.73], [6.12, 10.55, 4.29], [3.6, 1.11, 3.57], [4.7, 9.62, 10.82], [9.63, 8.21, 4.78], [4.38, 3.07, 1.47], [3.78, 7.32, 9.42], [1.89, 3.12, 6.34], [9.21, 9.18, 10.41], [5.88, 2.34, 4.5], [0.87, 1.69, 10.86], [0.63, 4.6, 0.28], [2.22, 7.87, 0.46], [5.59, 0.58, 1.81], [0.8, 4.82, 3.04], [3.05, 2.25, 8.8], [7.69, 2.76, 6.66], [1.33, 0.51, 7.24], [2.82, 5.31, 7.54], [9.83, 3.08, 2.19], [9.93, 0.51, 9.54], [5.56, 2.13, 10.01], [9.22, 2.83, 10.71], [1.38, 9.43, 5.37], [10.59, 7.22, 0.82], [4.81, 4.75, 9.69], [9.14, 6.26, 10.15], [9.76, 4.12, 5.53], [3.57, 7.87, 4.82], [1.53, 2.41, 2.35], [0.64, 8.56, 2.95], [5.57, 7.28, 3.14], [0.12, 2.9, 8.37], [2.11, 8.14, 7.48], [9.43, 7.51, 7.58], [0.41, 10.1, 0.7], [3.35, 4.72, 4.71], [7.26, 2.62, 1.31], [9.04, 0.62, 1.3], [10.03, 10.03, 6.88], [10.77, 0.45, 4.59], [8.64, 4.88, 7.77], [7.44, 9.43, 6.37], [3.82, 9.21, 2.53], [6.01, 0.71, 6.93], [0.93, 6.52, 5.03], [6.77, 6.72, 8.92], [4.33, 9.74, 6.61], [3.01, 0.45, 1.07], [2.28, 10.07, 9.78], [4.82, 3.34, 7.08], [5.52, 6.59, 0.41]], "Si": [[8.85, 2.25, 1.18], [4.03, 7.77, 3.29], [8.32, 4.23, 6.29]], "Sr": [[0.36, 2.72, 4.54], [8.33, 9.93, 3.36], [7.32, 4.52, 10.71], [5.66, 4.63, 3.67], [0.19, 9.07, 8.73], [1.62, 10.75, 3.21], [8.39, 0.61, 7.69], [3.14, 5.4, 0.58], [0.22, 5.12, 7.16], [9.3, 5.66, 3.6], [4.24, 0.1, 8.64]]}}, "density": {"method": "The volume that VASP's r²SCAN+rVV10 gave after the learned potential's quench.", "known_error": "It was 4% from the measured density (root mean square) in 45 oxide glasses and dense films.", "g_per_cm3": 3.28}, "thermal_conductivity": {"method": "Calculated by the harmonic theory of Allen and Feldman, in r²SCAN+rVV10 without spin, by our plane-wave PAW DFT code. That relaxed the cell's atoms again at its volume, to 0.003 eV/Å, and found its force constants by perturbation theory, at 500 eV and Γ. They were interpolated to 4×4×4 wavevectors, with the long-ranged forces of the Born charges. A mode's diffusivity sums its couplings to the others by the heat flux, and we gave that sum's delta function a Gaussian's standard deviation of 1.3 meV, which is four spacings of the lower half of the modes. The modes have Bose–Einstein statistics, and the structure is frozen at every temperature. Anharmonicity, the long free paths of sound waves, any electrons' heat and a film's interfaces are left out.", "known_error": "It usually reads low, and it failed its check on films. For about 55 bulk oxide glasses at room temperature, it gave a median 0.8 of the measured value, and 0.65 to 1.1 for eight in ten. About a quarter of those were measured as diffusivities, which we multiplied by our own heat capacities. For 19 oxide and nitride films the median was 0.8 too, but that range was 0.5 to 1.6, and it predicted the changes between one laboratory's films no better than assuming none. In–Zn and In–Ga–Zn oxides read 0.45 to 0.75, and no oxide of Hf or Zr could be checked. Other temperatures are nearly unchecked, and the cold values can be much lower still, as Si₃N₄'s was at 100 K.", "cautions": ["Some of these results are doubtful; see the notes after them."], "at_300_k_w_per_m_k": 0.831, "along_x_y_and_z_at_300_k_w_per_m_k": [0.895, 0.803, 0.794], "by_temperature_w_per_m_k": {"100 K": 0.4, "150 K": 0.567, "200 K": 0.685, "250 K": 0.769, "300 K": 0.831, "400 K": 0.91, "500 K": 0.956, "600 K": 0.984}, "notes_on_the_results": {"cautions": ["In this cell, some interpolated modes away from Γ are imaginary, and are left out."]}}, "dielectric_response": {"method": "Perturbation theory in r²SCAN+rVV10 by our DFT code, on a shifted 2×2×2 mesh, with the ions' part from the harmonic modes at Γ. One soft mode can dominate that part in a cell.", "known_error": "These weren't themselves checked against measurements. In 356 oxide cells both constants were a median 2% above those of a method in VASP, whose static constant erred by about 25% against measured oxides. That one was 1.6 to 1.8 times too high for five of nine films with much La or Zr, and only 0.4 to 0.6 of the four highest measured constants, those of Nb₂O₅, SrTa₂O₆, LaLuO₃ and a bismuth borate.", "electronic_dielectric_constant": 2.67, "static_dielectric_constant": 8.75, "mean_born_charges_e": {"Al": 2.53, "O": -1.81, "Si": 3.07, "Sr": 2.4}}, "run_times": ["r²SCAN+rVV10 relaxation, perturbation theory with a field and Allen–Feldman sums in our DFT code (96 atoms): 363 s on 16 vCPUs (AMD EPYC)."]}